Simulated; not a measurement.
{"material": "amorphous Hf₂Ta₂O₉ on GaN", "family": "amorphous insulators on GaN and silicon carbide", "design": {"channel": "GaN", "host": "Hf", "guest": "Ta", "share": 0.5, "nitrogen": 0}, "what": "one periodic stack of amorphous Hf₂Ta₂O₉ and GaN(0001), with two interfaces", "formula": "Ga120Hf16Ta16H18N120O81", "method": "Quenched from the melt with the learned potential PET-MAD, and partly relaxed in r²SCAN with the channel's inner planes held. The barriers use this stack's line-up, HSE06 edges for the channel, and dielectric-dependent PBE0 edges for the vibrating glass. The channel is two mirrored halves, whose backs are capped with hydrogen and face each other across a gap.", "check_against_measurements": {"summary": "Barriers for holes were compared with 18 photoemission values from three groups, mostly of simple oxides on GaN. A change of insulator within one group's values was 0.63 eV off, against 1.03 eV for predicting no change, but among the metal oxides alone it was hardly better than predicting no change. Barriers for electrons failed the same check (1.6 eV off, no better than no change), and oxynitrides, the interface's own dipole and the other properties are unchecked.", "properties": {"barrier for holes": {"bar": "missed, with an error in a change of 0.63 eV, where 0.5 was allowed and predicting no change gives 1.03", "least_change_taken_as_resolved": "0.65 eV"}}, "failed": {"barrier for electrons": "an error in a change of 1.63 eV, against a bar of 0.50 and 1.60 for predicting no change"}}, "known_limit": "Against 12 measured cases on GaN and SiC, ten of this method's conduction edges were within about 0.8 eV, as often high as low. MgO's was about 3 eV too low, and that of an oxide of Al and Ti 1.5 eV too high. So a change in the barrier for electrons between insulators was no better than predicting none.", "caveats": ["By our own rule, a cell is partly crystallised if its cations' strongest Bragg peak is over half a perfect crystal's. Glassy ones have 0.15 to 0.4 of it, and some lie between.", "The hybrid's gaps of these glasses can miss those of real films by about 2 eV either way. Silica's is 9.9 eV against a measured 8.9 (Afanas'ev and Stesmans, 2000), and MgO's barriers on GaN are 2.3 eV for holes and 0.1 for electrons, against a measured 1.2 and 2.8 (Supardan and colleagues, 2019)."], "against_photoemission": "This very pair wasn't compared. In the check's HfO₂ on GaN, the barrier for holes is 0.31 eV above the median of 2 series of measurements (whose values span 1.3 eV). In the check's Ta₂O₅ on GaN, the insulator's conduction edge over the channel's valence edge is 0.78 eV above one group's measured value, and the barrier for holes is 0.44 eV above one group's measured value. This design may miss by another amount.", "quench_ps": 13.8, "partly_crystallised": false, "strongest_bragg_peak_of_the_cations": 0.419, "barriers_ev": {"electrons": 1.572, "holes": 1.149}, "r2scan_gap_at_one_k_point_ev": 2.372, "largest_force_left_ev_angstrom": 0.051, "structure_from_learned_potential": {"lattice_angstrom": [[9.567, 5.524, 0.0], [-9.567, 5.524, 0.0], [0.0, 0.0, 46.15]], "sites_fractional": [["Ga", 0.9971, 0.5028, 0.6073], ["Ga", 0.1631, 0.8303, 0.6062], ["Ga", 0.9985, 0.0015, 0.6064], ["Ga", 0.1633, 0.3324, 0.6066], ["Ga", 0.3322, 0.6663, 0.6083], ["Ga", 0.3257, 0.1637, 0.608], ["Ga", 0.4966, 0.5016, 0.6054], ["Ga", 0.6645, 0.835, 0.6096], ["Ga", 0.4994, 0.0032, 0.6088], ["Ga", 0.6628, 0.3317, 0.6066], ["Ga", 0.83, 0.6688, 0.6065], ["Ga", 0.8303, 0.166, 0.61], ["N", 0.1659, 0.666, 0.5938], ["N", 0.3309, 0.0002, 0.5945], ["N", 0.1648, 0.1664, 0.5927], ["N", 0.3293, 0.5, 0.5929], ["N", 0.4988, 0.8361, 0.5949], ["N", 0.4947, 0.3303, 0.5943], ["N", 0.6629, 0.6689, 0.5937], ["N", 0.8312, 0.0, 0.5943], ["N", 0.6655, 0.1679, 0.5938], ["N", 0.8275, 0.4996, 0.5933], ["N", 0.9974, 0.8328, 0.5932], ["N", 0.9961, 0.334, 0.595], ["Ga", 0.167, 0.6664, 0.5516], ["Ga", 0.3338, 0.0004, 0.5519], ["Ga", 0.1668, 0.1665, 0.5511], ["Ga", 0.3325, 0.5002, 0.5512], ["Ga", 0.5003, 0.8339, 0.5524], ["Ga", 0.4992, 0.3325, 0.5516], ["Ga", 0.6665, 0.6678, 0.5516], ["Ga", 0.8327, 1.0, 0.5522], ["Ga", 0.667, 0.1665, 0.5519], ["Ga", 0.8326, 0.4999, 0.5514], ["Ga", 0.9997, 0.8333, 0.5513], ["Ga", 0.9988, 0.3328, 0.5523], ["N", 0.0, 0.5, 0.5378], ["N", 0.1667, 0.8333, 0.5378], ["N", 0.0, 0.0, 0.5378], ["N", 0.1667, 0.3333, 0.5378], ["N", 0.3333, 0.6667, 0.5378], ["N", 0.3333, 0.1667, 0.5378], ["N", 0.5, 0.5, 0.5378], ["N", 0.6667, 0.8333, 0.5378], ["N", 0.5, 0.0, 0.5378], ["N", 0.6667, 0.3333, 0.5378], ["N", 0.8333, 0.6667, 0.5378], ["N", 0.8333, 0.1667, 0.5378], ["Ga", 0.0, 0.5, 0.4954], ["Ga", 0.1667, 0.8333, 0.4954], ["Ga", 0.0, 0.0, 0.4954], ["Ga", 0.1667, 0.3333, 0.4954], ["Ga", 0.3333, 0.6667, 0.4954], ["Ga", 0.3333, 0.1667, 0.4954], ["Ga", 0.5, 0.5, 0.4954], ["Ga", 0.6667, 0.8333, 0.4954], ["Ga", 0.5, 0.0, 0.4954], ["Ga", 0.6667, 0.3333, 0.4954], ["Ga", 0.8333, 0.6667, 0.4954], ["Ga", 0.8333, 0.1667, 0.4954], ["N", 0.1667, 0.6667, 0.4815], ["N", 0.3333, 1.0, 0.4815], ["N", 0.1667, 0.1667, 0.4815], ["N", 0.3333, 0.5, 0.4815], ["N", 0.5, 0.8333, 0.4815], ["N", 0.5, 0.3333, 0.4815], ["N", 0.6667, 0.6667, 0.4815], ["N", 0.8333, 1.0, 0.4815], ["N", 0.6667, 0.1667, 0.4815], ["N", 0.8333, 0.5, 0.4815], ["N", 0.0, 0.8333, 0.4815], ["N", 1.0, 0.3333, 0.4815], ["Ga", 0.1667, 0.6667, 0.4391], ["Ga", 0.3333, 1.0, 0.4391], ["Ga", 0.1667, 0.1667, 0.4391], ["Ga", 0.3333, 0.5, 0.4391], ["Ga", 0.5, 0.8333, 0.4391], ["Ga", 0.5, 0.3333, 0.4391], ["Ga", 0.6667, 0.6667, 0.4391], ["Ga", 0.8333, 1.0, 0.4391], ["Ga", 0.6667, 0.1667, 0.4391], ["Ga", 0.8333, 0.5, 0.4391], ["Ga", 0.0, 0.8333, 0.4391], ["Ga", 1.0, 0.3333, 0.4391], ["N", 0.0, 0.5, 0.4253], ["N", 0.1667, 0.8333, 0.4253], ["N", 0.0, 0.0, 0.4253], ["N", 0.1667, 0.3333, 0.4253], ["N", 0.3333, 0.6667, 0.4253], ["N", 0.3333, 0.1667, 0.4253], ["N", 0.5, 0.5, 0.4253], ["N", 0.6667, 0.8333, 0.4253], ["N", 0.5, 0.0, 0.4253], ["N", 0.6667, 0.3333, 0.4253], ["N", 0.8333, 0.6667, 0.4253], ["N", 0.8333, 0.1667, 0.4253], ["Ga", 0.0, 0.5, 0.3829], ["Ga", 0.1667, 0.8333, 0.3829], ["Ga", 0.0, 0.0, 0.3829], ["Ga", 0.1667, 0.3333, 0.3829], ["Ga", 0.3333, 0.6667, 0.3829], ["Ga", 0.3333, 0.1667, 0.3829], ["Ga", 0.5, 0.5, 0.3829], ["Ga", 0.6667, 0.8333, 0.3829], ["Ga", 0.5, 0.0, 0.3829], ["Ga", 0.6667, 0.3333, 0.3829], ["Ga", 0.8333, 0.6667, 0.3829], ["Ga", 0.8333, 0.1667, 0.3829], ["N", 0.1667, 0.6667, 0.369], ["N", 0.3333, 1.0, 0.369], ["N", 0.1667, 0.1667, 0.369], ["N", 0.3333, 0.5, 0.369], ["N", 0.5, 0.8333, 0.369], ["N", 0.5, 0.3333, 0.369], ["N", 0.6667, 0.6667, 0.369], ["N", 0.8333, 1.0, 0.369], ["N", 0.6667, 0.1667, 0.369], ["N", 0.8333, 0.5, 0.369], ["N", 0.0, 0.8333, 0.369], ["N", 1.0, 0.3333, 0.369], ["H", 0.3333, 1.0, 0.3469], ["H", 0.1667, 0.1667, 0.3469], ["H", 0.3333, 0.5, 0.3469], ["H", 0.5, 0.8333, 0.3469], ["H", 0.6667, 0.6667, 0.3469], ["H", 0.6667, 0.1667, 0.3469], ["H", 0.8333, 0.5, 0.3469], ["H", 0.0, 0.8333, 0.3469], ["H", 1.0, 0.3333, 0.3469], ["Ga", 0.0031, 0.5023, 0.0015], ["Ga", 0.1627, 0.8302, 0.9966], ["Ga", 0.0002, 0.003, 0.0009], ["Ga", 0.1669, 0.3339, 0.0011], ["Ga", 0.3329, 0.667, 0.0009], ["Ga", 0.3365, 0.1691, 0.0002], ["Ga", 0.5004, 0.5016, 0.0023], ["Ga", 0.6661, 0.8381, 0.0005], ["Ga", 0.499, 0.0035, 0.9995], ["Ga", 0.6687, 0.337, 0.001], ["Ga", 0.8343, 0.6735, 0.0014], ["Ga", 0.8342, 0.1694, 0.0009], ["N", 0.1669, 0.6694, 0.0141], ["N", 0.3297, 0.9968, 0.0126], ["N", 0.1689, 0.1679, 0.0137], ["N", 0.3327, 0.499, 0.0148], ["N", 0.4994, 0.8368, 0.0134], ["N", 0.5031, 0.3362, 0.0148], ["N", 0.6658, 0.6714, 0.0144], ["N", 0.8331, 0.0026, 0.0146], ["N", 0.6665, 0.1684, 0.0141], ["N", 0.8357, 0.506, 0.0136], ["N", 0.0029, 0.8381, 0.0139], ["N", 0.0003, 0.3338, 0.0149], ["Ga", 0.1668, 0.6679, 0.0561], ["Ga", 0.3323, 0.9986, 0.0554], ["Ga", 0.1672, 0.1668, 0.0562], ["Ga", 0.333, 0.4998, 0.0567], ["Ga", 0.5001, 0.8341, 0.056], ["Ga", 0.5004, 0.3334, 0.0567], ["Ga", 0.6668, 0.6677, 0.0566], ["Ga", 0.8334, 0.0003, 0.0565], ["Ga", 0.6665, 0.1665, 0.0563], ["Ga", 0.8337, 0.5009, 0.0563], ["Ga", 0.0016, 0.8343, 0.056], ["Ga", 0.0001, 0.3332, 0.0567], ["N", 0.0, 0.5, 0.0701], ["N", 0.1667, 0.8333, 0.0701], ["N", 0.0, 0.0, 0.0701], ["N", 0.1667, 0.3333, 0.0701], ["N", 0.3333, 0.6667, 0.0701], ["N", 0.3333, 0.1667, 0.0701], ["N", 0.5, 0.5, 0.0701], ["N", 0.6667, 0.8333, 0.0701], ["N", 0.5, 0.0, 0.0701], ["N", 0.6667, 0.3333, 0.0701], ["N", 0.8333, 0.6667, 0.0701], ["N", 0.8333, 0.1667, 0.0701], ["Ga", 0.0, 0.5, 0.1126], ["Ga", 0.1667, 0.8333, 0.1126], ["Ga", 0.0, 0.0, 0.1126], ["Ga", 0.1667, 0.3333, 0.1126], ["Ga", 0.3333, 0.6667, 0.1126], ["Ga", 0.3333, 0.1667, 0.1126], ["Ga", 0.5, 0.5, 0.1126], ["Ga", 0.6667, 0.8333, 0.1126], ["Ga", 0.5, 0.0, 0.1126], ["Ga", 0.6667, 0.3333, 0.1126], ["Ga", 0.8333, 0.6667, 0.1126], ["Ga", 0.8333, 0.1667, 0.1126], ["N", 0.1667, 0.6667, 0.1264], ["N", 0.3333, 1.0, 0.1264], ["N", 0.1667, 0.1667, 0.1264], ["N", 0.3333, 0.5, 0.1264], ["N", 0.5, 0.8333, 0.1264], ["N", 0.5, 0.3333, 0.1264], ["N", 0.6667, 0.6667, 0.1264], ["N", 0.8333, 1.0, 0.1264], ["N", 0.6667, 0.1667, 0.1264], ["N", 0.8333, 0.5, 0.1264], ["N", 0.0, 0.8333, 0.1264], ["N", 1.0, 0.3333, 0.1264], ["Ga", 0.1667, 0.6667, 0.1688], ["Ga", 0.3333, 1.0, 0.1688], ["Ga", 0.1667, 0.1667, 0.1688], ["Ga", 0.3333, 0.5, 0.1688], ["Ga", 0.5, 0.8333, 0.1688], ["Ga", 0.5, 0.3333, 0.1688], ["Ga", 0.6667, 0.6667, 0.1688], ["Ga", 0.8333, 1.0, 0.1688], ["Ga", 0.6667, 0.1667, 0.1688], ["Ga", 0.8333, 0.5, 0.1688], ["Ga", 0.0, 0.8333, 0.1688], ["Ga", 1.0, 0.3333, 0.1688], ["N", 0.0, 0.5, 0.1827], ["N", 0.1667, 0.8333, 0.1827], ["N", 0.0, 0.0, 0.1827], ["N", 0.1667, 0.3333, 0.1827], ["N", 0.3333, 0.6667, 0.1827], ["N", 0.3333, 0.1667, 0.1827], ["N", 0.5, 0.5, 0.1827], ["N", 0.6667, 0.8333, 0.1827], ["N", 0.5, 0.0, 0.1827], ["N", 0.6667, 0.3333, 0.1827], ["N", 0.8333, 0.6667, 0.1827], ["N", 0.8333, 0.1667, 0.1827], ["Ga", 0.0, 0.5, 0.2251], ["Ga", 0.1667, 0.8333, 0.2251], ["Ga", 0.0, 0.0, 0.2251], ["Ga", 0.1667, 0.3333, 0.2251], ["Ga", 0.3333, 0.6667, 0.2251], ["Ga", 0.3333, 0.1667, 0.2251], ["Ga", 0.5, 0.5, 0.2251], ["Ga", 0.6667, 0.8333, 0.2251], ["Ga", 0.5, 0.0, 0.2251], ["Ga", 0.6667, 0.3333, 0.2251], ["Ga", 0.8333, 0.6667, 0.2251], ["Ga", 0.8333, 0.1667, 0.2251], ["N", 0.1667, 0.6667, 0.239], ["N", 0.3333, 1.0, 0.239], ["N", 0.1667, 0.1667, 0.239], ["N", 0.3333, 0.5, 0.239], ["N", 0.5, 0.8333, 0.239], ["N", 0.5, 0.3333, 0.239], ["N", 0.6667, 0.6667, 0.239], ["N", 0.8333, 1.0, 0.239], ["N", 0.6667, 0.1667, 0.239], ["N", 0.8333, 0.5, 0.239], ["N", 0.0, 0.8333, 0.239], ["N", 1.0, 0.3333, 0.239], ["H", 0.3333, 1.0, 0.2611], ["H", 0.1667, 0.1667, 0.2611], ["H", 0.3333, 0.5, 0.2611], ["H", 0.5, 0.8333, 0.2611], ["H", 0.6667, 0.6667, 0.2611], ["H", 0.6667, 0.1667, 0.2611], ["H", 0.8333, 0.5, 0.2611], ["H", 0.0, 0.8333, 0.2611], ["H", 1.0, 0.3333, 0.2611], ["O", 0.3501, 0.4957, 0.9118], ["O", 0.6812, 0.0738, 0.8121], ["O", 0.7452, 0.5756, 0.6962], ["O", 0.9773, 0.017, 0.9608], ["O", 0.565, 0.6579, 0.6987], ["O", 0.9697, 0.8506, 0.7808], ["O", 0.6712, 0.6995, 0.9146], ["Ta", 0.337, 0.3545, 0.6671], ["O", 0.2246, 0.6808, 0.7056], ["O", 0.153, 0.8586, 0.8167], ["O", 0.9805, 0.8685, 0.9128], ["O", 0.3958, 0.834, 0.8228], ["Ta", 0.8038, 0.8268, 0.8451], ["O", 0.3971, 0.3879, 0.75], ["O", 0.0261, 0.0031, 0.6458], ["O", 0.9799, 0.8444, 0.6924], ["O", 0.1544, 0.8344, 0.6464], ["O", 0.3354, 0.6555, 0.6472], ["O", 0.4781, 0.4883, 0.6454], ["Ta", 0.7678, 0.8135, 0.7745], ["O", 0.1474, 0.319, 0.9605], ["Ta", 0.2064, 0.7583, 0.846], ["Hf", 0.1054, 0.4413, 0.8217], ["O", 0.6667, 0.8357, 0.6496], ["O", 0.0657, 0.3158, 0.7786], ["Ta", 0.2611, 0.4143, 0.7668], ["Hf", 0.5319, 0.9285, 0.8578], ["O", 0.218, 0.1978, 0.7962], ["O", 0.7829, 0.6658, 0.8635], ["Hf", 0.3214, 0.3174, 0.8314], ["Hf", 0.5671, 0.4984, 0.7233], ["O", 0.8868, 0.9849, 0.8117], ["O", 0.1601, 0.8187, 0.7466], ["O", 0.5645, 0.9261, 0.9031], ["Hf", 0.2003, 0.5125, 0.9345], ["O", 0.0033, 0.4771, 0.9617], ["Ta", 0.1293, 0.9525, 0.6695], ["O", 0.6428, 0.3811, 0.7413], ["Hf", 0.4842, 0.1788, 0.9315], ["O", 0.4218, 0.8876, 0.7543], ["O", 0.9968, 0.9468, 0.8537], ["O", 0.8843, 0.5912, 0.8101], ["Ta", 0.7222, 0.5183, 0.8336], ["O", 0.1762, 0.3488, 0.8473], ["Ta", 0.7066, 0.2435, 0.8318], ["O", 0.9917, 0.3285, 0.9173], ["Ta", 0.8031, 0.3757, 0.7364], ["O", 0.3715, 0.1852, 0.9619], ["O", 0.937, 0.5332, 0.7549], ["Ta", 0.3071, 0.8573, 0.7214], ["O", 0.8359, 0.0188, 0.917], ["O", 0.5226, 0.4471, 0.8386], ["O", 0.6743, 0.8671, 0.8589], ["Hf", 0.0367, 0.7034, 0.7807], ["O", 0.1784, 0.3114, 0.6455], ["O", 0.3049, 0.448, 0.6969], ["O", 0.7699, 0.4081, 0.8569], ["Ta", 0.012, 0.1778, 0.9342], ["Hf", 0.0906, 0.0044, 0.8125], ["Hf", 0.161, 0.0201, 0.8856], ["O", 0.6795, 0.8739, 0.9598], ["O", 0.6424, 0.3321, 0.8085], ["Hf", 0.3819, 0.6625, 0.6868], ["O", 0.5223, 0.0274, 0.9586], ["O", 0.6942, 0.342, 0.9611], ["O", 0.8734, 0.5321, 0.9179], ["O", 0.8658, 0.4179, 0.6975], ["Ta", 0.5196, 0.5179, 0.9234], ["O", 0.5328, 0.3647, 0.9121], ["O", 0.837, 0.1767, 0.96], ["O", 0.8315, 0.7194, 0.9627], ["Hf", 0.3962, 0.7498, 0.7833], ["O", 0.2512, 0.1248, 0.8483], ["O", 0.8136, 0.6624, 0.6465], ["O", 0.1256, 0.1601, 0.9075], ["O", 0.468, 0.3246, 0.6934], ["O", 0.5755, 0.1238, 0.8594], ["Hf", 0.6769, 0.0138, 0.6771], ["O", 0.3042, 0.0058, 0.6965], ["O", 0.7062, 0.6684, 0.7486], ["O", 0.7858, 0.9465, 0.698], ["Hf", 0.8537, 0.1383, 0.7864], ["O", 0.5128, 0.5104, 0.9624], ["Hf", 0.4964, 0.1644, 0.6765], ["O", 0.7298, 0.7049, 0.8128], ["O", 0.128, 0.7987, 0.9579], ["O", 0.1048, 0.5679, 0.8521], ["O", 0.3319, 0.0569, 0.906], ["O", 0.8061, 0.1429, 0.6484], ["Ta", 0.845, 0.3706, 0.9358], ["O", 0.6921, 0.1972, 0.9175], ["O", 0.9711, 0.5298, 0.6456], ["O", 0.4761, 0.8691, 0.6967], ["Ta", 0.8157, 0.4996, 0.6667], ["O", 0.903, 0.2991, 0.8215], ["O", 0.1202, 0.8141, 0.8768], ["Ta", 0.828, 0.8416, 0.9362], ["O", 0.6597, 0.3421, 0.6489], ["O", 0.8268, 0.9889, 0.7583], ["Hf", 0.054, 0.7199, 0.9198], ["O", 0.3452, 0.8115, 0.8738], ["O", 0.3196, 0.4893, 0.8038], ["Hf", 0.7622, 0.774, 0.6808], ["O", 0.7944, 0.2266, 0.7567], ["O", 0.6376, 0.1565, 0.6996], ["O", 0.5865, 0.7854, 0.7846], ["O", 0.1729, 0.6383, 0.7987], ["O", 0.5106, 0.0349, 0.6481], ["O", 0.3104, 0.587, 0.7525], ["Ta", 0.6626, 0.0167, 0.9345], ["O", 0.3229, 0.6428, 0.9625], ["O", 0.3161, 0.1611, 0.6507], ["O", 0.163, 0.6329, 0.9114]]}, "structure_after_r2scan": {"lattice_angstrom": [[9.567, 5.524, 0.0], [-9.567, 5.524, 0.0], [0.0, 0.0, 46.15]], "sites_fractional": [["Ga", 0.9982, 0.5012, 0.6074], ["Ga", 0.1638, 0.8287, 0.6061], ["Ga", 0.9999, 0.9997, 0.607], ["Ga", 0.1647, 0.3311, 0.6067], ["Ga", 0.3333, 0.665, 0.6082], ["Ga", 0.3269, 0.1618, 0.608], ["Ga", 0.4975, 0.5001, 0.6054], ["Ga", 0.6653, 0.833, 0.6097], ["Ga", 0.5004, 0.0014, 0.6088], ["Ga", 0.664, 0.3302, 0.6069], ["Ga", 0.8309, 0.6665, 0.6067], ["Ga", 0.8311, 0.164, 0.6101], ["N", 0.1667, 0.6645, 0.5937], ["N", 0.3319, 0.9987, 0.5944], ["N", 0.1656, 0.1646, 0.5929], ["N", 0.3306, 0.4986, 0.5929], ["N", 0.5001, 0.8348, 0.5949], ["N", 0.4959, 0.3289, 0.5944], ["N", 0.6641, 0.6674, 0.5938], ["N", 0.8325, 0.9983, 0.5946], ["N", 0.6666, 0.1666, 0.594], ["N", 0.8286, 0.498, 0.5933], ["N", 0.9981, 0.8312, 0.5933], ["N", 0.9973, 0.3325, 0.5952], ["Ga", 0.167, 0.6662, 0.5516], ["Ga", 0.3339, 0.0003, 0.5519], ["Ga", 0.1667, 0.1663, 0.5513], ["Ga", 0.3326, 0.5, 0.5513], ["Ga", 0.5005, 0.8338, 0.5525], ["Ga", 0.4994, 0.3322, 0.5517], ["Ga", 0.6667, 0.6678, 0.5516], ["Ga", 0.8329, 0.9998, 0.5523], ["Ga", 0.667, 0.1665, 0.552], ["Ga", 0.8326, 0.4997, 0.5514], ["Ga", 0.9997, 0.8333, 0.5514], ["Ga", 0.999, 0.3327, 0.5523], ["N", 0.0, 0.5, 0.5378], ["N", 0.1667, 0.8333, 0.5378], ["N", 0.0, 0.0, 0.5378], ["N", 0.1667, 0.3333, 0.5378], ["N", 0.3333, 0.6667, 0.5378], ["N", 0.3333, 0.1667, 0.5378], ["N", 0.5, 0.5, 0.5378], ["N", 0.6667, 0.8333, 0.5378], ["N", 0.5, 0.0, 0.5378], ["N", 0.6667, 0.3333, 0.5378], ["N", 0.8333, 0.6667, 0.5378], ["N", 0.8333, 0.1667, 0.5378], ["Ga", 0.0, 0.5, 0.4954], ["Ga", 0.1667, 0.8333, 0.4954], ["Ga", 0.0, 0.0, 0.4954], ["Ga", 0.1667, 0.3333, 0.4954], ["Ga", 0.3333, 0.6667, 0.4954], ["Ga", 0.3333, 0.1667, 0.4954], ["Ga", 0.5, 0.5, 0.4954], ["Ga", 0.6667, 0.8333, 0.4954], ["Ga", 0.5, 0.0, 0.4954], ["Ga", 0.6667, 0.3333, 0.4954], ["Ga", 0.8333, 0.6667, 0.4954], ["Ga", 0.8333, 0.1667, 0.4954], ["N", 0.1667, 0.6667, 0.4815], ["N", 0.3333, 1.0, 0.4815], ["N", 0.1667, 0.1667, 0.4815], ["N", 0.3333, 0.5, 0.4815], ["N", 0.5, 0.8333, 0.4815], ["N", 0.5, 0.3333, 0.4815], ["N", 0.6667, 0.6667, 0.4815], ["N", 0.8333, 1.0, 0.4815], ["N", 0.6667, 0.1667, 0.4815], ["N", 0.8333, 0.5, 0.4815], ["N", 0.0, 0.8333, 0.4815], ["N", 1.0, 0.3333, 0.4815], ["Ga", 0.1667, 0.6667, 0.4391], ["Ga", 0.3333, 1.0, 0.4391], ["Ga", 0.1667, 0.1667, 0.4391], ["Ga", 0.3333, 0.5, 0.4391], ["Ga", 0.5, 0.8333, 0.4391], ["Ga", 0.5, 0.3333, 0.4391], ["Ga", 0.6667, 0.6667, 0.4391], ["Ga", 0.8333, 1.0, 0.4391], ["Ga", 0.6667, 0.1667, 0.4391], ["Ga", 0.8333, 0.5, 0.4391], ["Ga", 0.0, 0.8333, 0.4391], ["Ga", 1.0, 0.3333, 0.4391], ["N", 0.0, 0.5, 0.4253], ["N", 0.1667, 0.8333, 0.4253], ["N", 0.0, 0.0, 0.4253], ["N", 0.1667, 0.3333, 0.4253], ["N", 0.3333, 0.6667, 0.4253], ["N", 0.3333, 0.1667, 0.4253], ["N", 0.5, 0.5, 0.4253], ["N", 0.6667, 0.8333, 0.4253], ["N", 0.5, 0.0, 0.4253], ["N", 0.6667, 0.3333, 0.4253], ["N", 0.8333, 0.6667, 0.4253], ["N", 0.8333, 0.1667, 0.4253], ["Ga", 0.0, 0.5, 0.3829], ["Ga", 0.1667, 0.8333, 0.3829], ["Ga", 0.0, 0.0, 0.3829], ["Ga", 0.1667, 0.3333, 0.3829], ["Ga", 0.3333, 0.6667, 0.3829], ["Ga", 0.3333, 0.1667, 0.3829], ["Ga", 0.5, 0.5, 0.3829], ["Ga", 0.6667, 0.8333, 0.3829], ["Ga", 0.5, 0.0, 0.3829], ["Ga", 0.6667, 0.3333, 0.3829], ["Ga", 0.8333, 0.6667, 0.3829], ["Ga", 0.8333, 0.1667, 0.3829], ["N", 0.1667, 0.6667, 0.369], ["N", 0.3333, 1.0, 0.369], ["N", 0.1667, 0.1667, 0.369], ["N", 0.3333, 0.5, 0.369], ["N", 0.5, 0.8333, 0.369], ["N", 0.5, 0.3333, 0.369], ["N", 0.6667, 0.6667, 0.369], ["N", 0.8333, 1.0, 0.369], ["N", 0.6667, 0.1667, 0.369], ["N", 0.8333, 0.5, 0.369], ["N", 0.0, 0.8333, 0.369], ["N", 1.0, 0.3333, 0.369], ["H", 0.3333, 1.0, 0.3469], ["H", 0.1667, 0.1667, 0.3469], ["H", 0.3333, 0.5, 0.3469], ["H", 0.5, 0.8333, 0.3469], ["H", 0.6667, 0.6667, 0.3469], ["H", 0.6667, 0.1667, 0.3469], ["H", 0.8333, 0.5, 0.3469], ["H", 0.0, 0.8333, 0.3469], ["H", 1.0, 0.3333, 0.3469], ["Ga", 0.0049, 0.5017, 0.0013], ["Ga", 0.1642, 0.8297, 0.9968], ["Ga", 0.0017, 0.0023, 0.001], ["Ga", 0.1684, 0.3332, 0.0011], ["Ga", 0.3343, 0.6661, 0.0008], ["Ga", 0.3389, 0.1688, 1.0], ["Ga", 0.5018, 0.5011, 0.0019], ["Ga", 0.6677, 0.8375, 0.0003], ["Ga", 0.5008, 0.0027, 0.9993], ["Ga", 0.6705, 0.3367, 0.0008], ["Ga", 0.8358, 0.6727, 0.0014], ["Ga", 0.8355, 0.1687, 0.0007], ["N", 0.1687, 0.6687, 0.0141], ["N", 0.3318, 0.9965, 0.0126], ["N", 0.1708, 0.1674, 0.0137], ["N", 0.3342, 0.4982, 0.0147], ["N", 0.5011, 0.8362, 0.0133], ["N", 0.5051, 0.3362, 0.0147], ["N", 0.6673, 0.671, 0.0143], ["N", 0.8346, 0.0022, 0.0145], ["N", 0.668, 0.1679, 0.014], ["N", 0.8377, 0.5055, 0.0136], ["N", 0.0042, 0.8376, 0.014], ["N", 0.0018, 0.333, 0.0148], ["Ga", 0.167, 0.6678, 0.056], ["Ga", 0.3325, 0.9985, 0.0553], ["Ga", 0.1675, 0.1668, 0.0561], ["Ga", 0.3331, 0.4996, 0.0566], ["Ga", 0.5002, 0.8341, 0.0559], ["Ga", 0.5006, 0.3335, 0.0565], ["Ga", 0.6668, 0.6676, 0.0565], ["Ga", 0.8334, 0.0003, 0.0565], ["Ga", 0.6666, 0.1664, 0.0562], ["Ga", 0.8339, 0.5008, 0.0562], ["Ga", 0.0017, 0.8343, 0.0561], ["Ga", 0.0002, 0.3331, 0.0566], ["N", 0.0, 0.5, 0.0701], ["N", 0.1667, 0.8333, 0.0701], ["N", 0.0, 0.0, 0.0701], ["N", 0.1667, 0.3333, 0.0701], ["N", 0.3333, 0.6667, 0.0701], ["N", 0.3333, 0.1667, 0.0701], ["N", 0.5, 0.5, 0.0701], ["N", 0.6667, 0.8333, 0.0701], ["N", 0.5, 0.0, 0.0701], ["N", 0.6667, 0.3333, 0.0701], ["N", 0.8333, 0.6667, 0.0701], ["N", 0.8333, 0.1667, 0.0701], ["Ga", 0.0, 0.5, 0.1126], ["Ga", 0.1667, 0.8333, 0.1126], ["Ga", 0.0, 0.0, 0.1126], ["Ga", 0.1667, 0.3333, 0.1126], ["Ga", 0.3333, 0.6667, 0.1126], ["Ga", 0.3333, 0.1667, 0.1126], ["Ga", 0.5, 0.5, 0.1126], ["Ga", 0.6667, 0.8333, 0.1126], ["Ga", 0.5, 0.0, 0.1126], ["Ga", 0.6667, 0.3333, 0.1126], ["Ga", 0.8333, 0.6667, 0.1126], ["Ga", 0.8333, 0.1667, 0.1126], ["N", 0.1667, 0.6667, 0.1264], ["N", 0.3333, 1.0, 0.1264], ["N", 0.1667, 0.1667, 0.1264], ["N", 0.3333, 0.5, 0.1264], ["N", 0.5, 0.8333, 0.1264], ["N", 0.5, 0.3333, 0.1264], ["N", 0.6667, 0.6667, 0.1264], ["N", 0.8333, 1.0, 0.1264], ["N", 0.6667, 0.1667, 0.1264], ["N", 0.8333, 0.5, 0.1264], ["N", 0.0, 0.8333, 0.1264], ["N", 1.0, 0.3333, 0.1264], ["Ga", 0.1667, 0.6667, 0.1688], ["Ga", 0.3333, 1.0, 0.1688], ["Ga", 0.1667, 0.1667, 0.1688], ["Ga", 0.3333, 0.5, 0.1688], ["Ga", 0.5, 0.8333, 0.1688], ["Ga", 0.5, 0.3333, 0.1688], ["Ga", 0.6667, 0.6667, 0.1688], ["Ga", 0.8333, 1.0, 0.1688], ["Ga", 0.6667, 0.1667, 0.1688], ["Ga", 0.8333, 0.5, 0.1688], ["Ga", 0.0, 0.8333, 0.1688], ["Ga", 1.0, 0.3333, 0.1688], ["N", 0.0, 0.5, 0.1827], ["N", 0.1667, 0.8333, 0.1827], ["N", 0.0, 0.0, 0.1827], ["N", 0.1667, 0.3333, 0.1827], ["N", 0.3333, 0.6667, 0.1827], ["N", 0.3333, 0.1667, 0.1827], ["N", 0.5, 0.5, 0.1827], ["N", 0.6667, 0.8333, 0.1827], ["N", 0.5, 0.0, 0.1827], ["N", 0.6667, 0.3333, 0.1827], ["N", 0.8333, 0.6667, 0.1827], ["N", 0.8333, 0.1667, 0.1827], ["Ga", 0.0, 0.5, 0.2251], ["Ga", 0.1667, 0.8333, 0.2251], ["Ga", 0.0, 0.0, 0.2251], ["Ga", 0.1667, 0.3333, 0.2251], ["Ga", 0.3333, 0.6667, 0.2251], ["Ga", 0.3333, 0.1667, 0.2251], ["Ga", 0.5, 0.5, 0.2251], ["Ga", 0.6667, 0.8333, 0.2251], ["Ga", 0.5, 0.0, 0.2251], ["Ga", 0.6667, 0.3333, 0.2251], ["Ga", 0.8333, 0.6667, 0.2251], ["Ga", 0.8333, 0.1667, 0.2251], ["N", 0.1667, 0.6667, 0.239], ["N", 0.3333, 1.0, 0.239], ["N", 0.1667, 0.1667, 0.239], ["N", 0.3333, 0.5, 0.239], ["N", 0.5, 0.8333, 0.239], ["N", 0.5, 0.3333, 0.239], ["N", 0.6667, 0.6667, 0.239], ["N", 0.8333, 1.0, 0.239], ["N", 0.6667, 0.1667, 0.239], ["N", 0.8333, 0.5, 0.239], ["N", 0.0, 0.8333, 0.239], ["N", 1.0, 0.3333, 0.239], ["H", 0.3333, 1.0, 0.2611], ["H", 0.1667, 0.1667, 0.2611], ["H", 0.3333, 0.5, 0.2611], ["H", 0.5, 0.8333, 0.2611], ["H", 0.6667, 0.6667, 0.2611], ["H", 0.6667, 0.1667, 0.2611], ["H", 0.8333, 0.5, 0.2611], ["H", 0.0, 0.8333, 0.2611], ["H", 1.0, 0.3333, 0.2611], ["O", 0.3547, 0.4925, 0.9114], ["O", 0.6829, 0.0645, 0.816], ["O", 0.7449, 0.5695, 0.6963], ["O", 0.9814, 0.0142, 0.9609], ["O", 0.57, 0.6555, 0.6991], ["O", 0.9747, 0.8456, 0.7814], ["O", 0.676, 0.6955, 0.9145], ["Ta", 0.3414, 0.3487, 0.6667], ["O", 0.2308, 0.671, 0.7067], ["O", 0.1604, 0.8559, 0.8168], ["O", 0.9845, 0.8653, 0.9131], ["O", 0.3986, 0.8181, 0.823], ["Ta", 0.8091, 0.8247, 0.8454], ["O", 0.3973, 0.3749, 0.7501], ["O", 0.0286, 0.9961, 0.6462], ["O", 0.984, 0.8349, 0.6926], ["O", 0.1585, 0.8299, 0.6462], ["O", 0.338, 0.652, 0.647], ["O", 0.4827, 0.4844, 0.6454], ["Ta", 0.7705, 0.8059, 0.7747], ["O", 0.1523, 0.3159, 0.9605], ["Ta", 0.2129, 0.7561, 0.8462], ["Hf", 0.108, 0.4343, 0.8234], ["O", 0.6674, 0.8309, 0.6498], ["O", 0.062, 0.2981, 0.7802], ["Ta", 0.2588, 0.3914, 0.7687], ["Hf", 0.5409, 0.9301, 0.8563], ["O", 0.2277, 0.1987, 0.7969], ["O", 0.7913, 0.6644, 0.8639], ["Hf", 0.3276, 0.3151, 0.8331], ["Hf", 0.5654, 0.4911, 0.7231], ["O", 0.891, 0.9798, 0.8121], ["O", 0.1624, 0.8105, 0.7466], ["O", 0.572, 0.9258, 0.9024], ["Hf", 0.2057, 0.5099, 0.9342], ["O", 0.0084, 0.4745, 0.9618], ["Ta", 0.1328, 0.9458, 0.6698], ["O", 0.6445, 0.3764, 0.7413], ["Hf", 0.4886, 0.175, 0.9312], ["O", 0.4216, 0.8663, 0.7551], ["O", 0.0038, 0.9445, 0.8535], ["O", 0.8888, 0.5865, 0.8108], ["Ta", 0.728, 0.5169, 0.8344], ["O", 0.1781, 0.3397, 0.8487], ["Ta", 0.7112, 0.2428, 0.8338], ["O", 0.9971, 0.3258, 0.9173], ["Ta", 0.8019, 0.3663, 0.7371], ["O", 0.3784, 0.183, 0.9619], ["O", 0.9355, 0.5244, 0.7556], ["Ta", 0.3117, 0.8474, 0.7221], ["O", 0.8404, 0.0155, 0.9171], ["O", 0.5285, 0.4477, 0.8401], ["O", 0.6756, 0.8587, 0.8591], ["Hf", 0.0398, 0.6956, 0.7808], ["O", 0.184, 0.311, 0.6454], ["O", 0.3154, 0.4448, 0.697], ["O", 0.7768, 0.4071, 0.8583], ["Ta", 0.0172, 0.1739, 0.9342], ["Hf", 0.0974, 0.0009, 0.8127], ["Hf", 0.165, 0.0147, 0.8857], ["O", 0.6829, 0.8704, 0.9596], ["O", 0.6449, 0.3277, 0.81], ["Hf", 0.3875, 0.6575, 0.6864], ["O", 0.5256, 0.0227, 0.9585], ["O", 0.7005, 0.3407, 0.9611], ["O", 0.8805, 0.5288, 0.9176], ["O", 0.866, 0.4111, 0.6982], ["Ta", 0.5236, 0.5138, 0.9231], ["O", 0.5365, 0.3601, 0.9119], ["O", 0.8407, 0.1743, 0.9599], ["O", 0.8342, 0.7153, 0.9626], ["Hf", 0.3941, 0.7268, 0.784], ["O", 0.2579, 0.1208, 0.8486], ["O", 0.8152, 0.657, 0.6466], ["O", 0.1298, 0.1555, 0.9076], ["O", 0.4708, 0.3181, 0.6934], ["O", 0.5772, 0.123, 0.8607], ["Hf", 0.682, 0.0082, 0.6772], ["O", 0.3067, 0.9963, 0.6968], ["O", 0.7086, 0.6618, 0.7487], ["O", 0.7933, 0.9425, 0.6977], ["Hf", 0.8516, 0.1296, 0.7879], ["O", 0.5156, 0.5067, 0.9622], ["Hf", 0.498, 0.1565, 0.6773], ["O", 0.7354, 0.7002, 0.8133], ["O", 0.1308, 0.7959, 0.9582], ["O", 0.1198, 0.5657, 0.8537], ["O", 0.333, 0.0509, 0.9069], ["O", 0.8088, 0.1399, 0.6485], ["Ta", 0.8503, 0.3673, 0.9358], ["O", 0.6972, 0.1947, 0.9174], ["O", 0.9715, 0.5231, 0.6457], ["O", 0.4803, 0.8633, 0.6967], ["Ta", 0.8175, 0.4933, 0.6672], ["O", 0.9053, 0.2942, 0.8227], ["O", 0.1204, 0.8077, 0.8768], ["Ta", 0.8306, 0.8372, 0.9361], ["O", 0.6621, 0.3371, 0.6492], ["O", 0.8256, 0.9822, 0.7591], ["Hf", 0.0596, 0.7169, 0.9198], ["O", 0.3539, 0.8292, 0.8735], ["O", 0.3215, 0.4806, 0.805], ["Hf", 0.7667, 0.7681, 0.6808], ["O", 0.7897, 0.2184, 0.7589], ["O", 0.6398, 0.1503, 0.7003], ["O", 0.5879, 0.7729, 0.7849], ["O", 0.171, 0.6279, 0.7992], ["O", 0.5126, 0.03, 0.6482], ["O", 0.3025, 0.563, 0.754], ["Ta", 0.6666, 0.0135, 0.9342], ["O", 0.3267, 0.6383, 0.9625], ["O", 0.3189, 0.1558, 0.6506], ["O", 0.1741, 0.6359, 0.9119]]}, "definitions": "The barrier for holes is the channel's valence edge less the insulator's, and that for electrons is the insulator's conduction edge less the channel's. By our own rule, the glass's valence edge passes over one filled level for every 20 anions, which in oxides usually puts it 0.2 to 0.7 eV under the highest, and with nitrogen can put it further. Its conduction edge passes over up to as many empty levels that are spread over fewer than ten atoms.", "run_times": ["r²SCAN and HSE06 on the channel's crystal (4 atoms): 11 s on 16 vCPUs (Intel Xeon).", "melt, quench and vibrations of the glass with PET-MAD, 6 runs (104 atoms): 1,534 to 1,599 s each on 4 vCPUs (AMD EPYC).", "r²SCAN relaxation of the glass in the DFT code, 6 runs (104 atoms): 231 to 659 s each on 16 vCPUs (AMD EPYC, Intel Xeon).", "levels of the glass in the DFT code, once with HSE06 and twice with dielectric-dependent PBE0, 6 runs (104 atoms): 315 to 992 s each on 16 vCPUs (AMD EPYC, Intel Xeon).", "melt and quench of the insulator on the channel with PET-MAD, 10 runs (281 atoms): 698 to 1,864 s each on 16 vCPUs (AMD EPYC, Intel Xeon).", "r²SCAN relaxation of the stack in the DFT code, 10 runs (371 atoms): 415 to 706 s each on 16 vCPUs (AMD EPYC, Intel Xeon)."]}